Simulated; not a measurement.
{"material": "amorphous Hf₇₆Ti₁₄Zr₁₀ oxide", "family": "amorphous high-κ oxides", "design": {"base": "Hf", "second": "Ti", "second_percent": 14, "third": "Zr", "third_percent": 10, "fourth": null, "fourth_percent": 0, "nitrogen": 0}, "nominal_atomic_percent": {"Hf": 25.33, "O": 66.67, "Ti": 4.67, "Zr": 3.33}, "method": "The learned potential PET-MAD-S 1.6 cooled 6 melts of about 100 atoms (starting temperature 3900 to 4400 K) at 87 to 290 K/ps, with its pressure corrected to DFT's, to 45% of their starting temperature, and then to 300 K in a few ps. r²SCAN+rVV10 then relaxed each glass's atoms and volume at 0 K. Springs kept the hot anions from pairing. So fast a quench leaves more disorder than a real glass has, and the composition may really crystallise or unmix. VASP then calculated the cells in r²SCAN+rVV10 at one k-point, without spin. A cell counts as relaxed if no force is over 0.15 eV/Å. A learned potential proposes how the ions follow a strain or a field, and directions in which it slides are pinned. That can leave one cell's modulus a fifth too high. The moduli are Voigt's averages, an upper bound. Neighbours are counted within 1.32 times the cation's usual distance to its three nearest anions, and their means are over the cations. The mean bond length averages each kind of bond's median. The formation energy is from the elements' crystals and molecules, whose runs had their own cutoff and k-meshes, with no correction. The electrons' responses are plain r²SCAN's. The spectrum is of independent electrons on a finer mesh, with the empty bands raised by HSE06's shift. Tauc's line is fitted where α is 30,000 to 200,000 per cm, and no gap is given where it ends well below the cells' lowest transitions. The index is at 633 nm, from ε∞ in a finite field, with that spectrum's dispersion.", "check_against_measurements": {"summary": "Against measurements on dense films and bulk glasses of oxides and oxynitrides, this method's mean error, and its root-mean-square error in a change, were: density 1% low and 5% (45 cases); Young's modulus 18% low and 21% (29 cases); index 1% high and 3% (34 cases); dielectric constant κ 3% low and 37% (76 cases); Tauc gap 13% low and 23% (31 cases, and 1 with no value). Over amorphous materials of all sorts, they were 1% high and 2% for 50 bond lengths, and 1% high and 13% for 53 coordination numbers. No formation energy or thermal conductivity was compared.", "properties": {"density": {"bar": "met", "least_change_taken_as_resolved": "12%"}, "Young's modulus": {"bar": "missed, with an error in a change of 21% (23% among films), against a bar of 11% and 64% for predicting no change", "least_change_taken_as_resolved": "26%"}, "refractive index": {"bar": "missed, with an error in a change of 4.1% among films, against a bar of 3.5% and 19% for predicting no change", "least_change_taken_as_resolved": "7%"}, "dielectric constant κ": {"bar": "missed, with an error in a change of 37% (45% among films), against a bar of 15% and 90% for predicting no change", "least_change_taken_as_resolved": "57%"}, "Tauc gap": {"bar": "missed, with an error in a change of 23%, against a bar of 9% and 39% for predicting no change", "least_change_taken_as_resolved": "26%"}, "mean bond length": {"bar": "missed, with an error in a change of 2.7% among films, against a bar of 2% and 22% for predicting no change", "least_change_taken_as_resolved": "4%"}, "mean coordination number": {"bar": "missed, with an error in a change of 13% (15% among films), against a bar of 10% and 69% for predicting no change", "least_change_taken_as_resolved": "17%"}}}, "density_g_per_cm3": {"mean": 8.333, "standard_error": 0.072, "cells": 6}, "youngs_modulus_gpa": {"mean": 150.473, "standard_error": 6.063, "cells": 6}, "refractive_index": {"mean": 2.148, "standard_error": 0.01, "cells": 4}, "static_dielectric_constant": {"mean": 21.068, "standard_error": 0.849, "cells": 4}, "tauc_gap_ev": {"mean": 4.374, "standard_error": 0.154, "cells": 4}, "mean_coordination": {"mean": 6.332, "standard_error": 0.074, "cells": 6}, "mean_bond_length_angstrom": {"mean": 2.091, "standard_error": 0.002, "cells": 6}, "formation_energy_ev_per_atom": {"mean": -3.664, "standard_error": 0.003, "cells": 6}, "reuss_lower_bound_on_youngs_modulus_gpa": 134.139, "neighbours": {"Hf": {"O": {"number": 6.497, "median_distance_angstrom": 2.112}}, "O": {"Hf": {"number": 2.465, "median_distance_angstrom": 2.112}, "Ti": {"number": 0.379, "median_distance_angstrom": 1.917}, "Zr": {"number": 0.322, "median_distance_angstrom": 2.132}}, "Ti": {"O": {"number": 5.393, "median_distance_angstrom": 1.917}}, "Zr": {"O": {"number": 6.4, "median_distance_angstrom": 2.132}}}, "spectrum": {"note": "Near and below the gap it includes the defect states that so fast a quench leaves.", "photon_energy_ev": [3.4, 3.9, 4.4, 4.9, 5.4, 5.9, 6.4, 6.9, 7.4], "epsilon_2": [0.0, 0.0, 0.015, 0.251, 0.757, 1.475, 2.133, 3.102, 4.268]}, "notes_on_the_results": {"remarks": ["1 of the 6 melts showed Bragg peaks at first, and ended amorphous only when cooled again, faster.", "HSE06's highest filled and lowest empty levels at Γ, which may be a defect's, lie 4.55, 4.62, 4.32, 4.41 eV apart in the cells. It puts the six levels on each side of the gap 1.24 eV further apart, on average, than r²SCAN does.", "Tauc's line is fitted to the cells' mean r²SCAN spectrum of independent electrons, raised by that much, where α is 30,000 to 200,000 cm⁻¹. α first reaches 10,000 cm⁻¹ at 4.70 eV and 100,000 cm⁻¹ at 5.55 eV.", "The cells' own indices are 2.150, 2.134, 2.133, 2.175, and those cells' mean density is 8.399 g/cm³."]}, "run_times": ["melt and quench on the learned potential PET-MAD-S 1.6 (with VASP's single points, to correct its pressure), 6 runs (99 to 102 atoms): 4,741 to 9,711 s each on 4 vCPUs (AMD EPYC, Intel Xeon).", "r²SCAN+rVV10 relaxation in VASP, 6 runs (99 to 102 atoms): 493 to 1,578 s each on 16 vCPUs (AMD EPYC, Intel Xeon).", "r²SCAN response to a field in VASP, 4 runs (99 to 102 atoms): 1,211 to 1,875 s each on 16 vCPUs (AMD EPYC, Intel Xeon).", "r²SCAN+rVV10 force constants in VASP, 4 runs (99 to 102 atoms): 728 to 1,038 s each on 16 vCPUs (AMD EPYC, Intel Xeon).", "r²SCAN+rVV10 elastic constants in VASP, 6 runs (99 to 102 atoms): 1,044 to 2,282 s each on 16 vCPUs (AMD EPYC, Intel Xeon).", "HSE06 levels in VASP, 4 runs (99 to 102 atoms): 288 to 380 s each on 16 vCPUs (AMD EPYC).", "r²SCAN optical spectrum in VASP, 4 runs (99 to 102 atoms): 819 to 1,170 s each on 16 vCPUs (AMD EPYC)."]}